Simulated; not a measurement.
{"formula": "Sr3SiO5", "space_group": "P4/ncc", "property": "refractive index and optical absorption", "method": {"name": "r²SCAN by independent particles, moved to HSE06's gap, without excitons, local fields, phonons or spin–orbit coupling", "program": "dft", "known_error": "In our tests on 54 crystals with direct gaps over 1.2 eV, it missed the refractive index measured below the gap by 3% on average, while Abbe numbers were about a quarter too high, and absorption near the edge was often only half the measured."}, "notes": ["The remaining notes are on the crystal's structure and ground state.", "The gap in r²SCAN is typically 20 to 30% too narrow, by our tests."], "caution": "The crystal's structure or ground state is in some doubt; see the notes after the results.", "structure": {"origin_choice": 2, "cell": {"a": 6.956, "c": 10.788}, "sites": [["Sr", "4c", 0.25, 0.25, 0.0088], ["Sr", "8f", 0.0614, 0.9386, 0.25], ["Si", "4b", 0.75, 0.25, 0], ["O", "4c", 0.25, 0.25, 0.2798], ["O", "16g", 0.0911, 0.6521, 0.4079]], "relaxed_in": "r²SCAN", "starting_structure": "a measured one from the Crystallography Open Database"}, "values": {"refractive_index_at_long_wavelengths": 1.76, "electronic_permittivity": 3.1, "refractive_index_at_589_nm": 1.78, "birefringence_at_long_wavelengths": 0.005, "birefringence_at_589_nm": 0.005, "abbe_number": 54, "onset_of_direct_absorption_at_1_per_μm_eV": 5.74, "onset_above_band_gap_eV": 0.19, "onset_of_direct_absorption_at_10_per_μm_eV": 6.82, "direct_absorption_at_589_nm_per_μm": 0, "efficiency_of_an_ideal_solar_cell_0.5_μm_thick_by_direct_absorption_percent": 0.0}, "measured": ["Measured: refractive index 1.795 (at 589 nm, greatest principal value).", "Measured: refractive index 1.785 (at 589 nm, least principal value)."], "ground_state": {"method": "r²SCAN", "program": "dft", "energy_above_hull_meV_per_atom": 6, "magnetic_order": "none"}, "notes_on_the_results": {"notes": ["Every transition is moved up by 0.92 eV, which makes the least direct gap 5.59 eV, as in HSE06. The band gap in HSE06 is 5.56 eV, and without phonons nothing is absorbed between the two.", "The transition across r²SCAN's least direct gap, at Γ, is allowed: its Kane energy 2|p|²/m is 1.1 eV, as a mean over polarisations (1.6 across c and 0.00 along c). That is summed over the 2 transitions within about 0.03 eV of the lowest.", "Some polarisation reaches 1 per μm at 5.71 eV, and at 5.83 eV all of them do, a spread of 0.12 eV. By axis, it is first reached at 5.71 eV across c and 5.83 eV along c.", "Up to 13 eV, the mean ε₂, smoothed, has a peak of 4.7 at 9.2 eV.", "The onsets share the error of HSE06's gap. In our tests on crystals other than halides to which it gave 4 to 6 eV, HSE06 missed 14 measured band gaps by 0.4 eV on average, nearly always too narrow, and 28 edges of absorption by as much, either way.", "The remaining notes are on the crystal's structure and ground state.", "Learned potentials relaxed some other structures of this formula and put them higher, and DFT didn't calculate them, so one may still be lower."]}, "run_times": {"this_property": ["HSE06 single point with band energies (36 atoms, 18 k-points, bands at 1 k-point): 72 s on 16 vCPUs (AMD EPYC).", "r²SCAN single point with independent-particle optics, 2 runs (36 atoms, 36 k-points): 46 s (1 k-point for the optics, 129 empty bands) and 16 min (170 empty bands) on 4 vCPUs (Intel Xeon).", "Together these used 85 vCPU-minutes."]}}